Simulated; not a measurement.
{"series": "on α-cristobalite SiO₂(101) with 4.9 single silanols per nm²: first FeL₂ binds at O–H and loses L as HL; and in this step H₂S replaces the grafted group's L with SH, releasing HL", "what_changes": "the ligand L", "about": "These values are gathered from the members' own records, and the series may have further members that aren't given here. A pair of members is compared in the methods that have both. The methods disagree on it if two put it in opposite orders, each by more than any stated margin, and it's otherwise too close to tell if one is within that margin. Signs are counted likewise. A percentage is null where the mean size is within the margin. Agreement between methods doesn't show that they're right.", "quantities": [{"quantity": "the barrier from the lowest earlier minimum on the surface to the saddle, in eV", "methods_and_checks": ["Plane-wave PAW DFT on slabs in the DFT code, with no zero-point terms. A learned potential proposed the structures, r²SCAN+rVV10 converged them, and any other method is a single point on those. This sort of step missed our check against measurements. Against 4 measured apparent activation energies, of silanes with silica's OH and of water with Al–CH₃, with zero-point terms added, r²SCAN+rVV10 was off by 0.27 eV on average (31% of their mean size), and too low in 2. On the same structures the error was 0.26 eV (30%) in HSE06-D3(BJ), 0.28 eV (33%) in rev-vdW-DF2, 0.48 eV (56%) in RPBE. Of 5 differences over 0.3 eV between those cases, r²SCAN+rVV10 had the right sign in 3, and was off by 0.45 eV (55%) on average. One reference was measured in supercritical CO₂, and one is our slope through two measured rates. No barrier of a metal precursor, or on a nitride, was checked. As a rough test of energies, one molecule's ligand exchanges in r²SCAN+rVV10 released this share of a whole cycle's measured heat, which includes the film's condensation: 72% for Al₂O₃. RPBE has no dispersion term, so can put a state that dispersion binds, as it does a large adsorbed molecule, far too high. The methods' agreement is therefore also counted without it."], "members": [{"member": "Cp", "r²SCAN+rVV10": 0.57, "HSE06-D3(BJ)": 0.54, "rev-vdW-DF2": 0.56, "RPBE": 0.41, "ωB97M-V": 0.83}, {"member": "iPr-amd", "r²SCAN+rVV10": 0.24, "HSE06-D3(BJ)": 0.23, "rev-vdW-DF2": 0.26, "RPBE": 0.23, "ωB97M-V": 0.27}], "agreement": {"margin": 0.03, "all methods but RPBE": {"on_each_member's_sign": {"agree": 2, "disagree": 0}, "on_each_pair's_order": {"agree": 1, "disagree": 0}}, "all methods": {"on_each_member's_sign": {"agree": 2, "disagree": 0}, "on_each_pair's_order": {"agree": 1, "disagree": 0}}, "HSE06-D3(BJ) against r²SCAN+rVV10": {"on_each_member's_sign": {"agree": 2, "disagree": 0}, "on_each_pair's_order": {"agree": 1, "disagree": 0}, "mean_difference": -0.02, "mean_absolute_difference_as_percent_of_the_mean_size": 4.9, "mean_absolute_difference_in_changes_between_members_as_percent_of_their_mean_size": 6.1}, "rev-vdW-DF2 against r²SCAN+rVV10": {"on_each_member's_sign": {"agree": 2, "disagree": 0}, "on_each_pair's_order": {"agree": 1, "disagree": 0}, "mean_difference": 0.005, "mean_absolute_difference_as_percent_of_the_mean_size": 3.7, "mean_absolute_difference_in_changes_between_members_as_percent_of_their_mean_size": 9.1}, "ωB97M-V against r²SCAN+rVV10": {"on_each_member's_sign": {"agree": 2, "disagree": 0}, "on_each_pair's_order": {"agree": 1, "disagree": 0}, "mean_difference": 0.145, "mean_absolute_difference_as_percent_of_the_mean_size": 35.8, "mean_absolute_difference_in_changes_between_members_as_percent_of_their_mean_size": 69.7}, "RPBE against r²SCAN+rVV10": {"on_each_member's_sign": {"agree": 2, "disagree": 0}, "on_each_pair's_order": {"agree": 1, "disagree": 0}, "mean_difference": -0.085, "mean_absolute_difference_as_percent_of_the_mean_size": 21.0, "mean_absolute_difference_in_changes_between_members_as_percent_of_their_mean_size": 45.5}}}, {"quantity": "the largest rise on the whole way from the reactants to the products, any desorption included, in eV", "methods_and_checks": ["Plane-wave PAW DFT on slabs in the DFT code, with no zero-point terms. A learned potential proposed the structures, r²SCAN+rVV10 converged them, and any other method is a single point on those. This sort of step missed our check against measurements. Against 4 measured apparent activation energies, of silanes with silica's OH and of water with Al–CH₃, with zero-point terms added, r²SCAN+rVV10 was off by 0.27 eV on average (31% of their mean size), and too low in 2. On the same structures the error was 0.26 eV (30%) in HSE06-D3(BJ), 0.28 eV (33%) in rev-vdW-DF2, 0.48 eV (56%) in RPBE. Of 5 differences over 0.3 eV between those cases, r²SCAN+rVV10 had the right sign in 3, and was off by 0.45 eV (55%) on average. One reference was measured in supercritical CO₂, and one is our slope through two measured rates. No barrier of a metal precursor, or on a nitride, was checked. As a rough test of energies, one molecule's ligand exchanges in r²SCAN+rVV10 released this share of a whole cycle's measured heat, which includes the film's condensation: 72% for Al₂O₃. RPBE has no dispersion term, so can put a state that dispersion binds, as it does a large adsorbed molecule, far too high. The methods' agreement is therefore also counted without it."], "members": [{"member": "Cp", "r²SCAN+rVV10": 1.1, "HSE06-D3(BJ)": 0.79, "rev-vdW-DF2": 1.04, "RPBE": 0.42, "ωB97M-V": 0.83}, {"member": "iPr-amd", "r²SCAN+rVV10": 1.88, "HSE06-D3(BJ)": 1.91, "rev-vdW-DF2": 1.74, "RPBE": 0.48, "ωB97M-V": 1.91}], "agreement": {"margin": 0.03, "all methods but RPBE": {"on_each_member's_sign": {"agree": 2, "disagree": 0}, "on_each_pair's_order": {"agree": 1, "disagree": 0}}, "all methods": {"on_each_member's_sign": {"agree": 2, "disagree": 0}, "on_each_pair's_order": {"agree": 1, "disagree": 0}}, "HSE06-D3(BJ) against r²SCAN+rVV10": {"on_each_member's_sign": {"agree": 2, "disagree": 0}, "on_each_pair's_order": {"agree": 1, "disagree": 0}, "mean_difference": -0.14, "mean_absolute_difference_as_percent_of_the_mean_size": 11.4, "mean_absolute_difference_in_changes_between_members_as_percent_of_their_mean_size": 43.6}, "rev-vdW-DF2 against r²SCAN+rVV10": {"on_each_member's_sign": {"agree": 2, "disagree": 0}, "on_each_pair's_order": {"agree": 1, "disagree": 0}, "mean_difference": -0.1, "mean_absolute_difference_as_percent_of_the_mean_size": 6.7, "mean_absolute_difference_in_changes_between_members_as_percent_of_their_mean_size": 10.3}, "ωB97M-V against r²SCAN+rVV10": {"on_each_member's_sign": {"agree": 2, "disagree": 0}, "on_each_pair's_order": {"agree": 1, "disagree": 0}, "mean_difference": -0.12, "mean_absolute_difference_as_percent_of_the_mean_size": 10.1, "mean_absolute_difference_in_changes_between_members_as_percent_of_their_mean_size": 38.5}, "RPBE against r²SCAN+rVV10": {"on_each_member's_sign": {"agree": 2, "disagree": 0}, "on_each_pair's_order": {"agree": 1, "disagree": 0}, "mean_difference": -1.04, "mean_absolute_difference_as_percent_of_the_mean_size": 69.8, "mean_absolute_difference_in_changes_between_members_as_percent_of_their_mean_size": 92.3}}}, {"quantity": "the saddle's energy from the gas, in eV", "methods_and_checks": ["Plane-wave PAW DFT on slabs in the DFT code, with no zero-point terms. A learned potential proposed the structures, r²SCAN+rVV10 converged them, and any other method is a single point on those. This sort of step missed our check against measurements. Against 4 measured apparent activation energies, of silanes with silica's OH and of water with Al–CH₃, with zero-point terms added, r²SCAN+rVV10 was off by 0.27 eV on average (31% of their mean size), and too low in 2. On the same structures the error was 0.26 eV (30%) in HSE06-D3(BJ), 0.28 eV (33%) in rev-vdW-DF2, 0.48 eV (56%) in RPBE. Of 5 differences over 0.3 eV between those cases, r²SCAN+rVV10 had the right sign in 3, and was off by 0.45 eV (55%) on average. One reference was measured in supercritical CO₂, and one is our slope through two measured rates. No barrier of a metal precursor, or on a nitride, was checked. As a rough test of energies, one molecule's ligand exchanges in r²SCAN+rVV10 released this share of a whole cycle's measured heat, which includes the film's condensation: 72% for Al₂O₃. RPBE has no dispersion term, so can put a state that dispersion binds, as it does a large adsorbed molecule, far too high. The methods' agreement is therefore also counted without it."], "members": [{"member": "Cp", "r²SCAN+rVV10": 0.02, "HSE06-D3(BJ)": -0.02, "rev-vdW-DF2": 0.08, "RPBE": 0.42, "ωB97M-V": 0.3}, {"member": "iPr-amd", "r²SCAN+rVV10": -0.41, "HSE06-D3(BJ)": -0.4, "rev-vdW-DF2": -0.33, "RPBE": 0.04, "ωB97M-V": -0.28}], "agreement": {"margin": 0.03, "all methods but RPBE": {"on_each_member's_sign": {"agree": 1, "disagree": 0, "too_close_to_tell": 1}, "on_each_pair's_order": {"agree": 1, "disagree": 0}}, "all methods": {"on_each_member's_sign": {"agree": 0, "disagree": 1, "too_close_to_tell": 1}, "on_each_pair's_order": {"agree": 1, "disagree": 0}}, "HSE06-D3(BJ) against r²SCAN+rVV10": {"on_each_member's_sign": {"agree": 1, "disagree": 0, "too_close_to_tell": 1}, "on_each_pair's_order": {"agree": 1, "disagree": 0}, "mean_difference": -0.015, "mean_absolute_difference_as_percent_of_the_mean_size": 11.6, "mean_absolute_difference_in_changes_between_members_as_percent_of_their_mean_size": 11.6}, "rev-vdW-DF2 against r²SCAN+rVV10": {"on_each_member's_sign": {"agree": 1, "disagree": 0, "too_close_to_tell": 1}, "on_each_pair's_order": {"agree": 1, "disagree": 0}, "mean_difference": 0.07, "mean_absolute_difference_as_percent_of_the_mean_size": 32.6, "mean_absolute_difference_in_changes_between_members_as_percent_of_their_mean_size": 4.7}, "ωB97M-V against r²SCAN+rVV10": {"on_each_member's_sign": {"agree": 1, "disagree": 0, "too_close_to_tell": 1}, "on_each_pair's_order": {"agree": 1, "disagree": 0}, "mean_difference": 0.205, "mean_absolute_difference_as_percent_of_the_mean_size": 95.3, "mean_absolute_difference_in_changes_between_members_as_percent_of_their_mean_size": 34.9}, "RPBE against r²SCAN+rVV10": {"on_each_member's_sign": {"agree": 0, "disagree": 1, "too_close_to_tell": 1}, "on_each_pair's_order": {"agree": 1, "disagree": 0}, "mean_difference": 0.425, "mean_absolute_difference_as_percent_of_the_mean_size": 197.7, "mean_absolute_difference_in_changes_between_members_as_percent_of_their_mean_size": 11.6}}}, {"quantity": "the adsorption energy, in eV", "methods_and_checks": ["Plane-wave PAW DFT on slabs in the DFT code, with no zero-point terms. A learned potential proposed the structures, r²SCAN+rVV10 converged them, and any other method is a single point on those. This sort of step missed our check against measurements. Against 4 measured apparent activation energies, of silanes with silica's OH and of water with Al–CH₃, with zero-point terms added, r²SCAN+rVV10 was off by 0.27 eV on average (31% of their mean size), and too low in 2. On the same structures the error was 0.26 eV (30%) in HSE06-D3(BJ), 0.28 eV (33%) in rev-vdW-DF2, 0.48 eV (56%) in RPBE. Of 5 differences over 0.3 eV between those cases, r²SCAN+rVV10 had the right sign in 3, and was off by 0.45 eV (55%) on average. One reference was measured in supercritical CO₂, and one is our slope through two measured rates. No barrier of a metal precursor, or on a nitride, was checked. As a rough test of energies, one molecule's ligand exchanges in r²SCAN+rVV10 released this share of a whole cycle's measured heat, which includes the film's condensation: 72% for Al₂O₃. RPBE has no dispersion term, so can put a state that dispersion binds, as it does a large adsorbed molecule, far too high. The methods' agreement is therefore also counted without it."], "members": [{"member": "Cp", "r²SCAN+rVV10": -0.55, "HSE06-D3(BJ)": -0.56, "rev-vdW-DF2": -0.49, "RPBE": 0.01, "ωB97M-V": -0.52}, {"member": "iPr-amd", "r²SCAN+rVV10": -0.65, "HSE06-D3(BJ)": -0.63, "rev-vdW-DF2": -0.6, "RPBE": -0.19, "ωB97M-V": -0.55}], "agreement": {"margin": 0.03, "all methods but RPBE": {"on_each_member's_sign": {"agree": 2, "disagree": 0}, "on_each_pair's_order": {"agree": 0, "disagree": 0, "too_close_to_tell": 1}}, "all methods": {"on_each_member's_sign": {"agree": 1, "disagree": 0, "too_close_to_tell": 1}, "on_each_pair's_order": {"agree": 0, "disagree": 0, "too_close_to_tell": 1}}, "HSE06-D3(BJ) against r²SCAN+rVV10": {"on_each_member's_sign": {"agree": 2, "disagree": 0}, "on_each_pair's_order": {"agree": 1, "disagree": 0}, "mean_difference": 0.005, "mean_absolute_difference_as_percent_of_the_mean_size": 2.5, "mean_absolute_difference_in_changes_between_members_as_percent_of_their_mean_size": 30.0}, "rev-vdW-DF2 against r²SCAN+rVV10": {"on_each_member's_sign": {"agree": 2, "disagree": 0}, "on_each_pair's_order": {"agree": 1, "disagree": 0}, "mean_difference": 0.055, "mean_absolute_difference_as_percent_of_the_mean_size": 9.2, "mean_absolute_difference_in_changes_between_members_as_percent_of_their_mean_size": 10.0}, "ωB97M-V against r²SCAN+rVV10": {"on_each_member's_sign": {"agree": 2, "disagree": 0}, "on_each_pair's_order": {"agree": 0, "disagree": 0, "too_close_to_tell": 1}, "mean_difference": 0.065, "mean_absolute_difference_as_percent_of_the_mean_size": 10.8, "mean_absolute_difference_in_changes_between_members_as_percent_of_their_mean_size": 70.0}, "RPBE against r²SCAN+rVV10": {"on_each_member's_sign": {"agree": 1, "disagree": 0, "too_close_to_tell": 1}, "on_each_pair's_order": {"agree": 1, "disagree": 0}, "mean_difference": 0.51, "mean_absolute_difference_as_percent_of_the_mean_size": 85.0, "mean_absolute_difference_in_changes_between_members_as_percent_of_their_mean_size": 100.0}}}, {"quantity": "the reaction energy, in eV", "methods_and_checks": ["Plane-wave PAW DFT on slabs in the DFT code, with no zero-point terms. A learned potential proposed the structures, r²SCAN+rVV10 converged them, and any other method is a single point on those. This sort of step missed our check against measurements. Against 4 measured apparent activation energies, of silanes with silica's OH and of water with Al–CH₃, with zero-point terms added, r²SCAN+rVV10 was off by 0.27 eV on average (31% of their mean size), and too low in 2. On the same structures the error was 0.26 eV (30%) in HSE06-D3(BJ), 0.28 eV (33%) in rev-vdW-DF2, 0.48 eV (56%) in RPBE. Of 5 differences over 0.3 eV between those cases, r²SCAN+rVV10 had the right sign in 3, and was off by 0.45 eV (55%) on average. One reference was measured in supercritical CO₂, and one is our slope through two measured rates. No barrier of a metal precursor, or on a nitride, was checked. As a rough test of energies, one molecule's ligand exchanges in r²SCAN+rVV10 released this share of a whole cycle's measured heat, which includes the film's condensation: 72% for Al₂O₃. RPBE has no dispersion term, so can put a state that dispersion binds, as it does a large adsorbed molecule, far too high. The methods' agreement is therefore also counted without it."], "members": [{"member": "Cp", "r²SCAN+rVV10": 0.06, "HSE06-D3(BJ)": -0.11, "rev-vdW-DF2": 0.03, "RPBE": -0.24, "ωB97M-V": 0.0}, {"member": "iPr-amd", "r²SCAN+rVV10": 0.15, "HSE06-D3(BJ)": 0.15, "rev-vdW-DF2": 0.12, "RPBE": -0.71, "ωB97M-V": 0.26}], "agreement": {"margin": 0.03, "all methods but RPBE": {"on_each_member's_sign": {"agree": 1, "disagree": 1}, "on_each_pair's_order": {"agree": 1, "disagree": 0}}, "all methods": {"on_each_member's_sign": {"agree": 0, "disagree": 2}, "on_each_pair's_order": {"agree": 0, "disagree": 1}}, "HSE06-D3(BJ) against r²SCAN+rVV10": {"on_each_member's_sign": {"agree": 1, "disagree": 1}, "on_each_pair's_order": {"agree": 1, "disagree": 0}, "mean_difference": -0.085, "mean_absolute_difference_as_percent_of_the_mean_size": 81.0, "mean_absolute_difference_in_changes_between_members_as_percent_of_their_mean_size": 188.9}, "rev-vdW-DF2 against r²SCAN+rVV10": {"on_each_member's_sign": {"agree": 1, "disagree": 0, "too_close_to_tell": 1}, "on_each_pair's_order": {"agree": 1, "disagree": 0}, "mean_difference": -0.03, "mean_absolute_difference_as_percent_of_the_mean_size": 28.6, "mean_absolute_difference_in_changes_between_members_as_percent_of_their_mean_size": 0.0}, "ωB97M-V against r²SCAN+rVV10": {"on_each_member's_sign": {"agree": 1, "disagree": 0, "too_close_to_tell": 1}, "on_each_pair's_order": {"agree": 1, "disagree": 0}, "mean_difference": 0.025, "mean_absolute_difference_as_percent_of_the_mean_size": 81.0, "mean_absolute_difference_in_changes_between_members_as_percent_of_their_mean_size": 188.9}, "RPBE against r²SCAN+rVV10": {"on_each_member's_sign": {"agree": 0, "disagree": 2}, "on_each_pair's_order": {"agree": 0, "disagree": 1}, "mean_difference": -0.58, "mean_absolute_difference_as_percent_of_the_mean_size": 552.4, "mean_absolute_difference_in_changes_between_members_as_percent_of_their_mean_size": 622.2}}}]}